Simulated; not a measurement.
{"formula": "CdNpCl6", "space_group": "C2/m", "property": "one free layer's structure and bands, and the energy to peel it off the crystal", "method": {"name": "r²SCAN+rVV10, with HSE06 for the gap that is marked so", "program": "dft", "known_error": "Layers with moments or a Hubbard U are all but untested against measurement, and in our tests of r²SCAN+rVV10 on others its exfoliation energies lay within the wide scatter of measurements for three crystals and 35% under the one measurement for a fourth, the gaps of 11 monolayers were on average a fifth narrower than tunnelling spectra give on a substrate (which itself narrows them), and the ionisation energies of three dichalcogenides were within 0.15 eV of the usual values on a substrate, so that with the narrow gaps their affinities came out 0.4 to 0.6 eV too large, while wide-gap BN's ionisation energy was 1.5 eV too small. Those tests were all without HSE06."}, "notes": ["The gap is called direct or indirect in the zone of the layer's magnetic cell.", "Here k is in the reciprocal vectors of the layer's cell.", "The f electrons may fill other orbitals in each run in HSE06 or with spin–orbit coupling, which isn't checked, so those gaps are less sure.", "The layer's other figures leave out spin–orbit coupling.", "The free layer keeps the order of spins that it has within the crystal, and no other was tried.", "The shortest contact between the crystal's layers is Cl–Cl.", "The layer was relaxed with about 14 Å of vacuum between its images, keeping its symmetry, and wasn't tested for distortions or unstable vibrations. Its cell is converged to about 0.3% by its stress, with any steps made between relaxations in fixed cells.", "The space group and the ground state are the bulk crystal's, as are the sizes of the errors in the later notes, though their warnings about the method hold for the layer too.", "The remaining notes are on the crystal's structure and ground state.", "A partly filled 5f shell has several states in r²SCAN, and a calculation can end in one that is up to 0.1 eV per atom above the lowest, with another gap and another ranking of the magnetic orders.", "The ground state's moments on neptunium are the spins alone, without the orbital moments that spin–orbit coupling brings. The real moments on neptunium, and their order, may be quite different, or they may vanish.", "r²SCAN puts the filled 5f levels of neptunium too high and the empty ones too low, so the real gap may be much wider than r²SCAN's, as it was by 1.5 to 2 eV in our tests of three dioxides.", "With spin–orbit coupling a gap in r²SCAN+rVV10 is usually too narrow, so it needn't be nearer the real one than the gap without.", "r²SCAN+rVV10 can choose the wrong magnetic order, or give one to a crystal that really has none."], "caution": "Some of these results are doubtful; see the notes after them.", "values": {"exfoliation_energy_meV_per_Å2": 12.7, "exfoliation_energy_meV_per_atom": 63, "layer_band_gap_eV": 1.77, "layer_gap_is_direct": true, "layer_valence_top_at": "k = (0.5, 0)", "layer_conduction_bottom_at": "k = (0.5, 0)", "layer_band_gap_hse06_eV": 3.53, "layer_band_gap_with_spin_orbit_eV": 1.58, "layer_ionisation_energy_eV": 7.46, "layer_electron_affinity_eV": 5.69, "layer_magnetic_order": "antiferromagnetic", "layer_thickness_between_outermost_nuclei_Å": 3.61, "layer_strain_when_freed_percent": {"least": -0.3, "greatest": 0.1}, "layer_spacing_in_the_crystal_Å": 5.49, "shortest_contact_between_layers_Å": 3.69}, "structure": {"free_layer": {"layer_group_in_its_standard_setting": "cmmm", "cell": {"a": 6.482, "b": 12.559, "gamma": 101.23}, "columns": ["element", "x", "y", "height_Å", "moment_within_its_sphere_μB"], "atoms": [["Cd", 0.0, 0.0, 0.0, 0.0], ["Cd", 0.5, 0.5, 0.0, 0.0], ["Np", 0.25, 0.75, 0.0, -2.85], ["Np", 0.75, 0.25, 0.0, 2.85], ["Cl", 0.1241, 0.8754, -1.805, 0.02], ["Cl", 0.3759, 0.6246, -1.805, 0.02], ["Cl", 0.6241, 0.3754, -1.805, -0.02], ["Cl", 0.8759, 0.1246, -1.805, -0.02], ["Cl", 0.1194, 0.3734, 0.0, -0.02], ["Cl", 0.3806, 0.1266, 0.0, -0.02], ["Cl", 0.6194, 0.8734, 0.0, 0.02], ["Cl", 0.8806, 0.6266, 0.0, 0.02], ["Cl", 0.1241, 0.8754, 1.805, 0.02], ["Cl", 0.3759, 0.6246, 1.805, 0.02], ["Cl", 0.6241, 0.3754, 1.805, -0.02], ["Cl", 0.8759, 0.1246, 1.805, -0.02]], "relaxed_in": "r²SCAN+rVV10"}, "bulk_crystal": {"cell": {"a": 6.488, "b": 10.974, "c": 6.484, "beta": 107.95}, "sites": [["Cd", "2a", 0, 0, 0], ["Np", "2d", 0, 0.5, 0.5], ["Cl", "4i", 0.2526, 0, 0.7453], ["Cl", "8j", 0.2495, 0.1638, 0.2479]], "relaxed_in": "r²SCAN+rVV10", "starting_structure": "a calculated one from the Alexandria database"}}, "ground_state": {"method": "r²SCAN+rVV10", "program": "dft", "energy_above_hull_meV_per_atom": 27, "magnetic_order": "antiferromagnetic", "kind_of_order_is_decided_in_this_method": false}, "notes_on_the_results": {"notes": ["Where the edges lie is less sure than the gap, since other valleys may come close.", "In HSE06, by the DFT code, at the same positions and without spin–orbit coupling, the layer's gap is 3.53 eV. That is from a start with the d or f orbitals filled another way, which ends 8 meV per atom below the usual start, with no atom moved. The crystal's gap in HSE06 is 3.44 eV.", "In the DFT code's r²SCAN+rVV10, the layer's gap is 1.58 eV with spin–orbit coupling and 1.77 eV without. The run with the coupling was started with the spins along the layer's normal.", "The cell given is the layer's magnetic one, with 2 times the area of its chemical cell.", "The free layer was relaxed, and its bands calculated, starting from the f orbitals that Np fills in the crystal. No f orbital's occupation in the relaxed layer differs from the crystal's by more than 0.01 electrons, once any turn of the ion's bonds is allowed for. Such a filling can distort the layer slightly from the symmetry that is given. Some of the runs have a Hubbard U of 10⁻⁶ eV, which only makes the DFT code report those occupations."]}, "run_times": {"this_property": ["r²SCAN+rVV10 single point, 8 runs (16 atoms, spin-polarised): from 92 s to 3.9 min (both of those: 40 k-points) on 16 vCPUs (Intel Xeon), summing to 22 min.", "r²SCAN+rVV10 relaxation in a fixed cell, 5 runs (16 atoms, 8 k-points, spin-polarised, cell with vacuum): from 1.9 min to 4.4 min (both of those: 4 steps) on 16 vCPUs (Intel Xeon), summing to 13 min.", "r²SCAN+rVV10 single point with band energies, 5 runs (16 atoms, spin-polarised, cell with vacuum): from 1.8 min (6 k-points, bands at 11 k-points) to 3.0 min (8 k-points, bands at 34 k-points) on 16 vCPUs (Intel Xeon), summing to 12 min.", "HSE06 single point with band energies, 4 runs (16 atoms, spin-polarised): from 3.2 min to 22 min (both of those: 4 k-points, bands at 2 k-points, cell with vacuum) on 32 vCPUs (Intel Xeon), summing to 39 min.", "PBEsol+U single point, 3 runs (16 atoms, 3 k-points, spin-polarised, cell with vacuum): 8 to 65 s each on 16 vCPUs (Intel Xeon), summing to 2.1 min.", "PBEsol+U single point, 2 runs (16 atoms, 9 k-points, spin-polarised): 15 s to 2.7 min each on 4 vCPUs (Intel Xeon).", "PBEsol+U search for the lowest filling of the orbitals (16 atoms, 3 k-points, spin-polarised, cell with vacuum, light settings): 4.1 min on 16 vCPUs (Intel Xeon).", "PBEsol+U search for the lowest filling of the orbitals (16 atoms, 9 k-points, spin-polarised, light settings): 5.3 min on 4 vCPUs (Intel Xeon).", "r²SCAN+rVV10+SOC single point with band energies, 2 runs (16 atoms, 6 k-points, cell with vacuum): 4.8 min (bands at 11 k-points) and 7.5 min (with a search for the band edges over many further k-points) on 16 vCPUs (Intel Xeon).", "Together these used 38 vCPU-hours."]}}